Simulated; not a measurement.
{"formula": "RhPdBi", "space_group": "P4/nmm", "property": "electric field gradients and quadrupole couplings", "method": {"name": "r²SCAN", "program": "our DFT code", "known_error": "In our tests on 74 crystals, 83 quadrupole couplings of various elements lay typically 10% from the measured ones, and within 25% four times in five, though small ones can be far off."}, "notes": ["The gradients are for atoms at rest. Vzz is the tensor's principal value of largest size. A coupling is the size of eQVzz/h, for the isotope's tabulated quadrupole moment Q (Stone, IAEA, INDC(NDS)-0833, 2021, and for Bi arXiv:2503.19488). The gradients are calculated with harder PAW data than usual, which can change the gradients at elements other than Bi by about a tenth.", "Spin–orbit coupling is left out, which can move the gradients at and beside Bi. In our tests it moved some heavy elements' by next to nothing, and Bi's in Bi₂Se₃ by over half.", "The gradient at Pd is what is left of large parts that cancel. In our repeats of gradients over 0.3 × 10²¹ V/m² that passed our other checks, our DFT code's and VASP's sizes differed by over a quarter at 3 of 36 sites of Pd and 12 of 55 of Pt."], "caution": "Some of these results are doubtful; see the notes after them.", "structure": {"origin_choice": 2, "cell": {"a": 4.146, "c": 6.564}, "sites": [["Rh", "2a", 0.75, 0.25, 0], ["Pd", "2c", 0.25, 0.25, 0.3106], ["Bi", "2c", 0.25, 0.25, 0.7301]], "relaxed_in": "r²SCAN", "starting_structure": "a calculated one from the Alexandria database"}, "values": {"sites": {"Rh": {"Vzz_1e21_V_per_m2": 1.48, "asymmetry": 0.0}, "Pd": {"Vzz_1e21_V_per_m2": -4.09, "asymmetry": 0.0, "isotope": "105Pd", "quadrupole_coupling_size_MHz": 65.3, "highest_NQR_line_MHz": 19.6}, "Bi": {"Vzz_1e21_V_per_m2": -24.9, "asymmetry": 0.0, "Vzz_axis": "along c (towards a neighbouring Pd)", "isotope": "209Bi", "quadrupole_coupling_size_MHz": 254, "highest_NQR_line_MHz": 42.4}}}, "ground_state": {"method": "r²SCAN", "program": "our DFT code", "energy_above_hull_meV_per_atom": 24, "magnetic_order": "none"}, "notes_on_the_results": {"notes": ["By Löwdin's projections, Bi's p orbital along the axis of Vzz holds 1.11 electrons, and the two across it 1.02 each on average. These counts move charge from anions to cations, so they compare only between sites with like neighbours, and to about 0.03 electron. In our tests an imbalance of under 0.2 electron followed the gradient poorly.", "At Rh and Pd, a coarser mesh of k-points may change the gradient by up to a quarter, or by 0.04 × 10²¹ V/m² where it is small."]}, "run_times": {"this_property": ["Our DFT code, r²SCAN single point with electric field gradients (6 atoms, 3,528 k-points, 800 eV cutoff): 31 s on 16 vCPUs (AMD EPYC).", "Our DFT code, r²SCAN single point with electric field gradients (6 atoms, 1,620 k-points, 800 eV cutoff): 46 s on 4 vCPUs (AMD EPYC).", "Our DFT code, r²SCAN single point (6 atoms, 720 k-points): 12 s on 4 vCPUs (AMD EPYC).", "Together these used 12 vCPU-minutes."]}}